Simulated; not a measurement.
{"series": "The ions of TaClₙ(NH2), in the gas", "what_changes": "the number of Cl ligands, n", "about": "These values are gathered from the members' own records, and the series may have further members that aren't given here. A pair of members is compared in the methods that have both. The methods disagree on it if two put it in opposite orders, each by more than any stated margin, and it's otherwise too close to tell if one is within that margin. Signs are counted likewise. A percentage is null where the mean size is within the margin. Agreement between methods doesn't show that they're right.", "quantities": [{"quantity": "the vertical ionisation energy, in eV", "methods_and_checks": ["Single points in PySCF, in a triple-zeta basis with diffuse functions (quadruple zeta for CCSD(T)), on ωB97X-D3(BJ) structures, with a shared spin–orbit shift and, unless the value is vertical, zero-point energy. A member may never have been made. The check that follows covers only the members that are marked as within it. On 24 measured vertical ionisation energies of transition metals' compounds (d⁰ and d¹⁰ halides and oxides, metallocenes and two carbonyls), ωB97M-V is off by a mean of 0.22 eV (2.3%), which passes the limit of 5% that was set beforehand, as do its trends."], "members": [{"member": "Ta(NH2)", "note": "The lowest state of Ta(NH2)⁺ at the neutral's structure differs from the neutral's by more than one electron's orbital, so a spectrum's first strong band may be another's. In the reference determinant of B2GP-PLYP-D3(BJ), Ta(NH2) is a mixture of spins (⟨S²⟩ is 2.20, against 2.00 for a pure triplet), which makes B2GP-PLYP-D3(BJ) less sure.", "ωB97M-V": 7.05, "PBE0-D3(BJ)": 6.81, "r²SCAN-D4": 6.83, "B2GP-PLYP-D3(BJ)": 6.92, "CCSD(T)": 7.03}, {"member": "TaCl(NH2)", "note": "The methods disagree on the spin of TaCl(NH2): the quartet is lower in PBE0-D3(BJ) and r²SCAN-D4, by up to 0.13 eV. The relaxed TaCl(NH2) is taken as the doublet in every method. In ωB97M-V, TaCl(NH2) is a mixture of spins (⟨S²⟩ is 0.95, against 0.75 for a pure doublet), and no energy is corrected for that.", "ωB97M-V": 7.44, "PBE0-D3(BJ)": 7.23, "r²SCAN-D4": 7.25, "B2GP-PLYP-D3(BJ)": 7.24, "CCSD(T)": 7.36}, {"member": "TaCl2(NH2)", "note": "The methods disagree on the spin of TaCl2(NH2): the triplet is lower in PBE0-D3(BJ), by up to 0.06 eV. The relaxed TaCl2(NH2) is taken as the singlet in every method. In ωB97M-V, TaCl2(NH2) is a mixture of spins (⟨S²⟩ is 0.53, against 0.00 for a pure singlet), and no energy is corrected for that.", "ωB97M-V": 7.53, "PBE0-D3(BJ)": 7.4, "r²SCAN-D4": 7.39, "B2GP-PLYP-D3(BJ)": 7.37, "CCSD(T)": 7.43}, {"member": "TaCl3(NH2)", "ωB97M-V": 7.23, "PBE0-D3(BJ)": 7.12, "r²SCAN-D4": 6.97, "B2GP-PLYP-D3(BJ)": 6.98, "CCSD(T)": 7.05}, {"member": "TaCl4(NH2)", "ωB97M-V": 10.7, "PBE0-D3(BJ)": 10.41, "r²SCAN-D4": 10.21, "B2GP-PLYP-D3(BJ)": 10.65, "CCSD(T)": 10.73}], "agreement": {"margin": 0.05, "all methods": {"on_each_member's_sign": {"agree": 5, "disagree": 0}, "on_each_pair's_order": {"agree": 9, "disagree": 0, "too_close_to_tell": 1}}, "PBE0-D3(BJ) against ωB97M-V": {"on_each_member's_sign": {"agree": 5, "disagree": 0}, "on_each_pair's_order": {"agree": 10, "disagree": 0}, "mean_difference": -0.196, "mean_absolute_difference_as_percent_of_the_mean_size": 2.5, "mean_absolute_difference_in_changes_between_members_as_percent_of_their_mean_size": 6.2}, "r²SCAN-D4 against ωB97M-V": {"on_each_member's_sign": {"agree": 5, "disagree": 0}, "on_each_pair's_order": {"agree": 10, "disagree": 0}, "mean_difference": -0.26, "mean_absolute_difference_as_percent_of_the_mean_size": 3.3, "mean_absolute_difference_in_changes_between_members_as_percent_of_their_mean_size": 10.1}, "B2GP-PLYP-D3(BJ) against ωB97M-V": {"on_each_member's_sign": {"agree": 5, "disagree": 0}, "on_each_pair's_order": {"agree": 10, "disagree": 0}, "mean_difference": -0.158, "mean_absolute_difference_as_percent_of_the_mean_size": 2.0, "mean_absolute_difference_in_changes_between_members_as_percent_of_their_mean_size": 6.2}, "CCSD(T) against ωB97M-V": {"on_each_member's_sign": {"agree": 5, "disagree": 0}, "on_each_pair's_order": {"agree": 9, "disagree": 0, "too_close_to_tell": 1}, "mean_difference": -0.07, "mean_absolute_difference_as_percent_of_the_mean_size": 1.0, "mean_absolute_difference_in_changes_between_members_as_percent_of_their_mean_size": 6.6}}}, {"quantity": "the adiabatic ionisation energy, in eV", "methods_and_checks": ["Single points in PySCF, in a triple-zeta basis with diffuse functions (quadruple zeta for CCSD(T)), on ωB97X-D3(BJ) structures, with a shared spin–orbit shift and, unless the value is vertical, zero-point energy. A member may never have been made. Each ion has the lowest form that any start reached. Other isomers weren't searched for, and may lie lower. The check that follows covers only the members that are marked as within it. On 23 measured adiabatic ionisation energies of transition metals' compounds (small oxides, carbonyls, Cp compounds and three monofluorides), ωB97M-V is off by a mean of 0.22 eV (2.9%), which passes the limit of 5% that was set beforehand, as do its trends."], "members": [{"member": "Ta(NH2)", "note": "In the reference determinant of B2GP-PLYP-D3(BJ), Ta(NH2) is a mixture of spins (⟨S²⟩ is 2.20, against 2.00 for a pure triplet), which makes B2GP-PLYP-D3(BJ) less sure. The doublet of Ta(NH2)⁺ lies too close to its quartet to be sure of its spin.", "ωB97M-V": 7.0, "PBE0-D3(BJ)": 6.76, "r²SCAN-D4": 6.78, "B2GP-PLYP-D3(BJ)": 6.88, "CCSD(T)": 7.0}, {"member": "TaCl(NH2)", "note": "The methods disagree on the spin of TaCl(NH2): the quartet is lower in PBE0-D3(BJ) and r²SCAN-D4, by up to 0.13 eV. The relaxed TaCl(NH2) is taken as the doublet in every method. In ωB97M-V, TaCl(NH2) is a mixture of spins (⟨S²⟩ is 0.95, against 0.75 for a pure doublet), and no energy is corrected for that. Its own record has more doubts.", "ωB97M-V": 7.23, "PBE0-D3(BJ)": 7.01, "r²SCAN-D4": 7.02, "B2GP-PLYP-D3(BJ)": 7.07, "CCSD(T)": 7.22}, {"member": "TaCl2(NH2)", "note": "The methods disagree on the spin of TaCl2(NH2): the triplet is lower in PBE0-D3(BJ), by up to 0.06 eV. The relaxed TaCl2(NH2) is taken as the singlet in every method. In ωB97M-V, TaCl2(NH2) is a mixture of spins (⟨S²⟩ is 0.53, against 0.00 for a pure singlet), and no energy is corrected for that.", "ωB97M-V": 7.01, "PBE0-D3(BJ)": 6.86, "r²SCAN-D4": 6.84, "B2GP-PLYP-D3(BJ)": 6.85, "CCSD(T)": 6.91}, {"member": "TaCl3(NH2)", "ωB97M-V": 6.8, "PBE0-D3(BJ)": 6.69, "r²SCAN-D4": 6.57, "B2GP-PLYP-D3(BJ)": 6.61, "CCSD(T)": 6.71}, {"member": "TaCl4(NH2)", "ωB97M-V": 9.53, "PBE0-D3(BJ)": 9.37, "r²SCAN-D4": 9.29, "B2GP-PLYP-D3(BJ)": 9.45, "CCSD(T)": 9.53}], "agreement": {"margin": 0.05, "all methods": {"on_each_member's_sign": {"agree": 5, "disagree": 0}, "on_each_pair's_order": {"agree": 9, "disagree": 1}}, "PBE0-D3(BJ) against ωB97M-V": {"on_each_member's_sign": {"agree": 5, "disagree": 0}, "on_each_pair's_order": {"agree": 9, "disagree": 0, "too_close_to_tell": 1}, "mean_difference": -0.176, "mean_absolute_difference_as_percent_of_the_mean_size": 2.3, "mean_absolute_difference_in_changes_between_members_as_percent_of_their_mean_size": 5.8}, "r²SCAN-D4 against ωB97M-V": {"on_each_member's_sign": {"agree": 5, "disagree": 0}, "on_each_pair's_order": {"agree": 9, "disagree": 0, "too_close_to_tell": 1}, "mean_difference": -0.214, "mean_absolute_difference_as_percent_of_the_mean_size": 2.8, "mean_absolute_difference_in_changes_between_members_as_percent_of_their_mean_size": 2.8}, "B2GP-PLYP-D3(BJ) against ωB97M-V": {"on_each_member's_sign": {"agree": 5, "disagree": 0}, "on_each_pair's_order": {"agree": 9, "disagree": 0, "too_close_to_tell": 1}, "mean_difference": -0.142, "mean_absolute_difference_as_percent_of_the_mean_size": 1.9, "mean_absolute_difference_in_changes_between_members_as_percent_of_their_mean_size": 4.6}, "CCSD(T) against ωB97M-V": {"on_each_member's_sign": {"agree": 5, "disagree": 0}, "on_each_pair's_order": {"agree": 9, "disagree": 0, "too_close_to_tell": 1}, "mean_difference": -0.04, "mean_absolute_difference_as_percent_of_the_mean_size": 0.5, "mean_absolute_difference_in_changes_between_members_as_percent_of_their_mean_size": 5.1}}}, {"quantity": "the adiabatic electron affinity, in eV", "methods_and_checks": ["Single points in PySCF, in a triple-zeta basis with diffuse functions (quadruple zeta for CCSD(T)), on ωB97X-D3(BJ) structures, with a shared spin–orbit shift and, unless the value is vertical, zero-point energy. A member may never have been made. Each ion has the lowest form that any start reached. Other isomers weren't searched for, and may lie lower. The check that follows covers only the members that are marked as within it. On 36 measured adiabatic electron affinities of transition metals' compounds (mostly oxides and carbonyls, with only two halides), ωB97M-V is off by a mean of 0.20 eV (9.8%), which passes the limit of 12% that was set beforehand, as do its trends."], "members": [{"member": "Ta(NH2)", "note": "In the reference determinant of B2GP-PLYP-D3(BJ), Ta(NH2) is a mixture of spins (⟨S²⟩ is 2.20, against 2.00 for a pure triplet), which makes B2GP-PLYP-D3(BJ) less sure.", "ωB97M-V": 0.16, "PBE0-D3(BJ)": 0.29, "r²SCAN-D4": 0.22, "B2GP-PLYP-D3(BJ)": 0.13, "CCSD(T)": 0.3}, {"member": "TaCl(NH2)", "note": "The methods disagree on the spin of TaCl(NH2): the quartet is lower in PBE0-D3(BJ) and r²SCAN-D4, by up to 0.13 eV. The relaxed TaCl(NH2) is taken as the doublet in every method. The methods disagree on the spin of TaCl(NH2)⁻: the singlet is lower in r²SCAN-D4, by up to 0.06 eV. The relaxed TaCl(NH2)⁻ is taken as the triplet in every method. Its own record has more doubts.", "ωB97M-V": 0.87, "PBE0-D3(BJ)": 0.82, "r²SCAN-D4": 0.64, "B2GP-PLYP-D3(BJ)": 0.9, "CCSD(T)": 0.97}, {"member": "TaCl2(NH2)", "note": "The methods disagree on the spin of TaCl2(NH2): the triplet is lower in PBE0-D3(BJ), by up to 0.06 eV. The relaxed TaCl2(NH2) is taken as the singlet in every method. The methods disagree on the spin of TaCl2(NH2)⁻: the quartet is lower in PBE0-D3(BJ) and r²SCAN-D4, by up to 0.06 eV. The relaxed TaCl2(NH2)⁻ is taken as the doublet in every method. Its own record has more doubts.", "ωB97M-V": 0.83, "PBE0-D3(BJ)": 0.81, "r²SCAN-D4": 0.73, "B2GP-PLYP-D3(BJ)": 0.91, "CCSD(T)": 1.02}, {"member": "TaCl3(NH2)", "note": "In ωB97M-V, TaCl3(NH2)⁻ is a mixture of spins (⟨S²⟩ is 0.31, against 0.00 for a pure singlet), and no energy is corrected for that.", "ωB97M-V": 1.44, "PBE0-D3(BJ)": 1.21, "r²SCAN-D4": 1.28, "B2GP-PLYP-D3(BJ)": 1.32, "CCSD(T)": 1.49}, {"member": "TaCl4(NH2)", "ωB97M-V": 2.32, "PBE0-D3(BJ)": 2.12, "r²SCAN-D4": 1.98, "B2GP-PLYP-D3(BJ)": 2.09, "CCSD(T)": 2.2}], "agreement": {"margin": 0.05, "all methods": {"on_each_member's_sign": {"agree": 5, "disagree": 0}, "on_each_pair's_order": {"agree": 9, "disagree": 0, "too_close_to_tell": 1}}, "PBE0-D3(BJ) against ωB97M-V": {"on_each_member's_sign": {"agree": 5, "disagree": 0}, "on_each_pair's_order": {"agree": 9, "disagree": 0, "too_close_to_tell": 1}, "mean_difference": -0.074, "mean_absolute_difference_as_percent_of_the_mean_size": 11.2, "mean_absolute_difference_in_changes_between_members_as_percent_of_their_mean_size": 18.3}, "r²SCAN-D4 against ωB97M-V": {"on_each_member's_sign": {"agree": 5, "disagree": 0}, "on_each_pair's_order": {"agree": 9, "disagree": 0, "too_close_to_tell": 1}, "mean_difference": -0.154, "mean_absolute_difference_as_percent_of_the_mean_size": 15.8, "mean_absolute_difference_in_changes_between_members_as_percent_of_their_mean_size": 18.9}, "B2GP-PLYP-D3(BJ) against ωB97M-V": {"on_each_member's_sign": {"agree": 5, "disagree": 0}, "on_each_pair's_order": {"agree": 9, "disagree": 0, "too_close_to_tell": 1}, "mean_difference": -0.054, "mean_absolute_difference_as_percent_of_the_mean_size": 8.7, "mean_absolute_difference_in_changes_between_members_as_percent_of_their_mean_size": 15.6}, "CCSD(T) against ωB97M-V": {"on_each_member's_sign": {"agree": 5, "disagree": 0}, "on_each_pair's_order": {"agree": 9, "disagree": 0, "too_close_to_tell": 1}, "mean_difference": 0.072, "mean_absolute_difference_as_percent_of_the_mean_size": 10.7, "mean_absolute_difference_in_changes_between_members_as_percent_of_their_mean_size": 14.4}}}, {"quantity": "the peak of the total cross section for ionisation by electrons, in Å²", "methods_and_checks": ["The binary-encounter-Bethe (BEB) model, on PySCF's Hartree–Fock orbitals with its threshold moved to DFT's ionisation energy, or on G₀W₀'s levels from ωB97X-D3(BJ). Both have core potentials beyond Ne. On 1 measured peak cross section of a transition metal's compound, BEB on Hartree–Fock's levels is off by 0.30 Å² (2.0%), but that is too few to judge."], "members": [{"member": "Ta(NH2)", "note": "In the reference determinant of B2GP-PLYP-D3(BJ), Ta(NH2) is a mixture of spins (⟨S²⟩ is 2.20, against 2.00 for a pure triplet), which makes B2GP-PLYP-D3(BJ) less sure.", "BEB on Hartree–Fock's levels": 9.13, "BEB on G₀W₀'s levels": 10.6}, {"member": "TaCl(NH2)", "note": "The methods disagree on the spin of TaCl(NH2): the quartet is lower in PBE0-D3(BJ) and r²SCAN-D4, by up to 0.13 eV. The relaxed TaCl(NH2) is taken as the doublet in every method. In ωB97M-V, TaCl(NH2) is a mixture of spins (⟨S²⟩ is 0.95, against 0.75 for a pure doublet), and no energy is corrected for that.", "BEB on Hartree–Fock's levels": 11.1, "BEB on G₀W₀'s levels": 12.7}, {"member": "TaCl2(NH2)", "note": "The methods disagree on the spin of TaCl2(NH2): the triplet is lower in PBE0-D3(BJ), by up to 0.06 eV. The relaxed TaCl2(NH2) is taken as the singlet in every method. In ωB97M-V, TaCl2(NH2) is a mixture of spins (⟨S²⟩ is 0.53, against 0.00 for a pure singlet), and no energy is corrected for that.", "BEB on Hartree–Fock's levels": 13.6, "BEB on G₀W₀'s levels": 15.3}, {"member": "TaCl3(NH2)", "BEB on Hartree–Fock's levels": 15.7, "BEB on G₀W₀'s levels": 18.1}, {"member": "TaCl4(NH2)", "BEB on Hartree–Fock's levels": 17.9, "BEB on G₀W₀'s levels": 20.7}], "agreement": {"BEB on G₀W₀'s levels against BEB on Hartree–Fock's levels": {"on_each_member's_sign": {"agree": 5, "disagree": 0}, "on_each_pair's_order": {"agree": 10, "disagree": 0}, "mean_difference": 1.99, "mean_absolute_difference_as_percent_of_the_mean_size": 14.8, "mean_absolute_difference_in_changes_between_members_as_percent_of_their_mean_size": 15.6}}}, {"quantity": "the mean static electronic polarisability, in Å³", "methods_and_checks": ["ωB97M-V without its VV10 term, in PySCF, with all electrons in x2c-TZVPPall and diffuse functions. The polarisability is the electronic part alone, from the dipole in small static fields. The check that follows covers only the members that are marked as within it. On 16 measured polarisabilities (of hydrides, halides, three metallocenes and OsO4), ωB97M-V is off by a mean of 0.31 Å³ (3.6%), which passes the limit of 6% that was set beforehand, as do its trends."], "members": [{"member": "Ta(NH2)", "note": "In the reference determinant of B2GP-PLYP-D3(BJ), Ta(NH2) is a mixture of spins (⟨S²⟩ is 2.20, against 2.00 for a pure triplet), which makes B2GP-PLYP-D3(BJ) less sure.", "ωB97M-V": 13.3}, {"member": "TaCl(NH2)", "note": "The methods disagree on the spin of TaCl(NH2): the quartet is lower in PBE0-D3(BJ) and r²SCAN-D4, by up to 0.13 eV. The relaxed TaCl(NH2) is taken as the doublet in every method. In ωB97M-V, TaCl(NH2) is a mixture of spins (⟨S²⟩ is 0.95, against 0.75 for a pure doublet), and no energy is corrected for that.", "ωB97M-V": 12.2}, {"member": "TaCl2(NH2)", "note": "The methods disagree on the spin of TaCl2(NH2): the triplet is lower in PBE0-D3(BJ), by up to 0.06 eV. The relaxed TaCl2(NH2) is taken as the singlet in every method. In ωB97M-V, TaCl2(NH2) is a mixture of spins (⟨S²⟩ is 0.53, against 0.00 for a pure singlet), and no energy is corrected for that.", "ωB97M-V": 12.7}, {"member": "TaCl3(NH2)", "ωB97M-V": 14.1}, {"member": "TaCl4(NH2)", "ωB97M-V": 16.4}]}]}